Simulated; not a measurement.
{"formula": "La2Ag3Zn4Al", "space_group": "P-4m2", "property": "electric field gradients and quadrupole couplings", "method": {"name": "r²SCAN", "program": "dft", "known_error": "In our tests on 74 crystals, 83 quadrupole couplings of various elements lay typically 10% from the measured ones, and within 25% four times in five, though small ones can be far off."}, "notes": ["The gradients are for atoms at rest. Vzz is the tensor's principal value of largest size. A coupling is the size of eQVzz/h, for the isotope's tabulated quadrupole moment Q (Stone, IAEA, INDC(NDS)-0833, 2021). A site's number counts its element's sites in the structure's order."], "values": {"sites": {"La": {"Vzz_1e21_V_per_m2": 4.88, "asymmetry": 0.49, "isotope": "139La", "quadrupole_coupling_size_MHz": 24.3, "highest_NQR_line_MHz": 5.07}, "Ag1": {"Vzz_1e21_V_per_m2": -0.16, "asymmetry": 0.0}, "Ag2": {"Vzz_1e21_V_per_m2": -3.49, "asymmetry": 0.47}, "Zn1": {"Vzz_1e21_V_per_m2": -2.57, "asymmetry": 0.0, "isotope": "67Zn", "quadrupole_coupling_size_MHz": 7.58, "highest_NQR_line_MHz": 2.27}, "Zn2": {"Vzz_1e21_V_per_m2": -1.71, "asymmetry": 0.0, "isotope": "67Zn", "quadrupole_coupling_size_MHz": 5.03, "highest_NQR_line_MHz": 1.51}, "Zn3": {"Vzz_1e21_V_per_m2": 1.32, "asymmetry": 0.76, "isotope": "67Zn", "quadrupole_coupling_size_MHz": 3.89, "highest_NQR_line_MHz": 1.07}, "Al": {"Vzz_1e21_V_per_m2": -1.72, "asymmetry": 0.0, "Vzz_axis": "along c", "isotope": "27Al", "quadrupole_coupling_size_MHz": 6.09, "highest_NQR_line_MHz": 1.83}}}, "structure": {"cell": {"a": 4.336, "c": 11.051}, "sites": [["La", "2g", 0, 0.5, 0.2475], ["Ag", "1a", 0, 0, 0], ["Ag", "2g", 0, 0.5, 0.6338], ["Zn", "1c", 0.5, 0.5, 0.5], ["Zn", "1d", 0, 0, 0.5], ["Zn", "2g", 0, 0.5, 0.8684], ["Al", "1b", 0.5, 0.5, 0]], "relaxed_in": "r²SCAN", "starting_structure": "a calculated one from the Alexandria database"}, "ground_state": {"method": "r²SCAN", "program": "dft", "energy_above_hull_meV_per_atom": 61, "magnetic_order": "none"}, "notes_on_the_results": {"notes": ["By Löwdin's projections, Al's p orbital along the axis of Vzz holds 1.06 electrons, and the two across it 0.99 each on average. These counts move charge from anions to cations, so they compare only between sites with like neighbours, and to about 0.03 electron. In our tests an imbalance of under 0.2 electron followed the gradient poorly.", "At La, Ag1, Ag2, Zn1, Zn2 and Zn3, a coarser mesh of k-points may change the gradient by up to a quarter, or by 0.04 × 10²¹ V/m² where it is small."]}, "run_times": {"this_property": ["r²SCAN single point with electric field gradients, 2 runs (10 atoms): 18 s (968 k-points) and 27 s (1,960 k-points) on 16 vCPUs (AMD EPYC).", "r²SCAN single point (10 atoms, 432 k-points): 52 s on 4 vCPUs (AMD EPYC).", "Together these used 15 vCPU-minutes."]}}